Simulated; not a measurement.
{"formula": "Lu2Si2O7", "space_group": "C2/m", "property": "Seebeck coefficient against doping and temperature", "of": {"carriers": "electrons"}, "method": {"name": "Boltzmann equation at a constant relaxation time, on HSE06's bands with spin–orbit coupling, as our own script fitted them to its levels and r²SCAN's", "program": "The DFT code and BoltzTraP2 26.3.1", "known_error": "In our only tests with gaps over 1 eV in r²SCAN, on three oxides and TiCoSb, whose gaps reach 2.2 eV, it fell short of all 14 measured coefficients, typically by a third."}, "notes": ["BoltzTraP2 interpolated the bands from 220 k-points that symmetry leaves distinct, and misses further points near the edges by about 1 meV.", "Each mass is that of one parabolic band with as many electrons and the same conductivity or Seebeck coefficient.", "The values without an axis are for grains of all orientations side by side. In so low a symmetry the axes are the conductivity's principal ones, which are found anew at each doping and temperature.", "While one sign of carrier conducts, the coefficient depends on how the relaxation time changes with energy, and not on its length. The second set of values has scattering in proportion to the density of states, which in doped crystals missed measurements by more, nearly always falling short, and sometimes had the wrong sign.", "The highest power factor is sought among the dopings of 10¹⁷ to 10²¹ per cm³ that give the coefficient the carriers' own sign, and leave the Fermi level within 0.5 eV of the gap.", "Doping only moves the Fermi level in the static crystal's bands, which is crude at 10²¹ per cm³. Phonon drag and polarons are left out, and whether the crystal can be so doped or so heated isn't calculated.", "The remaining notes are on the crystal's structure and ground state.", "The gap in r²SCAN is typically 20 to 30% too narrow, by our tests."], "caution": "Some of these results are doubtful; see the notes after them.", "values": {"net_doping_per_cm3": [1e+18, 1e+19, 1e+20, 1e+21], "seebeck_coefficient_microvolt_per_K": {"300 K": [-397, -207, -65, null], "600 K": [-487, -292, -119, null], "900 K": [-540, -344, -161, null]}, "seebeck_coefficient_with_scattering_by_density_of_states_microvolt_per_K": {"300 K": [-347, -164, -42, null], "600 K": [-438, -245, -83, null], "900 K": [-490, -294, -117, null]}, "seebeck_coefficient_by_axis_microvolt_per_K": {"best conducting": {"300 K": [-397, -207, -65, null], "600 K": [-487, -292, -119, null], "900 K": [-540, -343, -160, null]}, "second": {"300 K": [-398, -208, -66, null], "600 K": [-488, -293, -120, null], "900 K": [-542, -345, -162, null]}, "third": {"300 K": [-396, -206, -65, null], "600 K": [-486, -291, -119, null], "900 K": [-539, -343, -159, null]}}, "conductivity_over_relaxation_time_1e18_per_ohm_m_s": {"300 K": [0.059, 0.58, 5.6, null], "600 K": [0.057, 0.57, 5.5, null], "900 K": [0.055, 0.55, 5.4, null]}, "conductivity_over_relaxation_time_by_axis_1e18_per_ohm_m_s": {"best conducting": {"300 K": [0.062, 0.61, 5.9, null], "600 K": [0.06, 0.6, 5.8, null], "900 K": [0.058, 0.58, 5.6, null]}, "second": {"300 K": [0.057, 0.57, 5.5, null], "600 K": [0.056, 0.56, 5.5, null], "900 K": [0.055, 0.55, 5.4, null]}, "third": {"300 K": [0.057, 0.56, 5.4, null], "600 K": [0.055, 0.55, 5.3, null], "900 K": [0.053, 0.53, 5.1, null]}}, "fermi_level_above_the_conduction_band_bottom_eV": {"300 K": [-0.05, 0.02, 0.16, null], "600 K": [-0.16, -0.04, 0.15, null], "900 K": [-0.29, -0.11, 0.12, null]}, "conductivity_mass_in_electron_masses": {"300 K": [0.48, 0.48, 0.5, null], "600 K": [0.49, 0.5, 0.51, null], "900 K": [0.51, 0.51, 0.53, null]}, "seebeck_mass_in_electron_masses": {"300 K": [0.47, 0.47, 0.48, null], "600 K": [0.48, 0.48, 0.48, null], "900 K": [0.48, 0.48, 0.49, null]}, "highest_power_factor_over_relaxation_time_1e10_W_per_m_K2_s": {"300 K": 2.9, "600 K": 7.9, "900 K": 14}, "doping_at_that_power_factor_per_cm3": {"300 K": 3e+19, "600 K": 8e+19, "900 K": 1e+20}, "seebeck_coefficient_at_that_power_factor_microvolt_per_K": {"300 K": -130, "600 K": -136, "900 K": -137}, "gap_of_these_bands_eV": 6.53}, "structure": {"cell": {"a": 6.758, "b": 8.83, "c": 4.727, "beta": 102.08}, "sites": [["Lu", "4g", 0, 0.3075, 0], ["Si", "4i", 0.22, 0, 0.4114], ["O", "2c", 0, 0, 0.5], ["O", "4i", 0.3846, 0, 0.7154], ["O", "8j", 0.2362, 0.1516, 0.2197]], "relaxed_in": "r²SCAN", "starting_structure": "a measured one from the Crystallography Open Database"}, "ground_state": {"method": "r²SCAN", "program": "dft", "energy_above_hull_meV_per_atom": 0, "magnetic_order": "none"}, "notes_on_the_results": {"notes": ["The bands are r²SCAN's, corrected by a fit to HSE06's own levels at 92 k-points. Near the edges the fit misses a point that is left out of it by about 27 meV, on average.", "The bands have a gap of 6.53 eV, against a gap of 5.23 eV in r²SCAN with spin–orbit coupling.", "Within 0.3 eV of their bottom, the conduction bands have minima at Γ (one valley). Near the valence band's top the fit misses one of HSE06's own levels by 105 meV.", "A null Seebeck coefficient at one doping is where the Fermi level would lie over 0.5 eV beyond the gap, which wasn't calculated."]}, "run_times": {"this_property": ["r²SCAN+SOC single point with band energies, 6 runs (11 atoms, 75 k-points): from 11 s (bands at 11 k-points) to 53 s (bands at 89 k-points) on 16 vCPUs, summing to 2.6 min.", "Gaussian-process model of a hybrid's correction to the bands, 5 runs: 1 to 5 s each on 4 vCPUs (Intel Xeon), summing to 13 s.", "HSE06+SOC single point with band energies, 4 runs (11 atoms, 24 k-points, light settings): from 3.8 min (bands at 19 k-points) to 9.8 min (bands at 24 k-points) on 16 vCPUs, summing to 25 min.", "BoltzTraP2, band interpolation and Boltzmann transport (11 atoms, 7 bands, 220 irreducible k-points): 6 s on 4 vCPUs (Intel Xeon).", "BoltzTraP2, band interpolation and search for valleys (11 atoms, 7 bands, 220 irreducible k-points): 3 s on 4 vCPUs (Intel Xeon).", "Together these used 7.5 vCPU-hours."]}}